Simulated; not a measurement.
{"formula": "Al5C3N", "space_group": "P6_3mc", "property": "lattice thermal conductivity", "of": {"temperature_K": 600}, "method": {"name": "the phonons' Boltzmann equation with three-phonon, four-phonon and isotope scattering, and wave-like tunnelling between branches, on forces from r²SCAN", "program": "The DFT code, phono3py 4.13 and FourPhonon 1.3, with our own scripts for the force constants", "known_error": "In our test of r²SCAN near 300 K on 44 crystals that are bonded in three dimensions, it lay typically 13% above single crystals' measured values and 50% above polycrystals', and one in ten was off by a factor of 2."}, "notes": ["The crystal is taken as perfectly ordered, and any mixing of its elements on one kind of site, as in a solid solution, would usually lower the conductivity, and greatly if their masses differ widely.", "The conductivity is a mean over directions, for the perfect lattice as it is at 0 K, whether or not that survives to this temperature.", "The force constants were fitted to the forces in 78 randomly displaced supercells, with Born charges found by perturbation theory with r²SCAN.", "The strongest bonds set the cubic forces' share, which says little of a loosely held atom.", "The carriers' medians are weighted by the heat that each mode carries, and that of the free path needn't be the product of the other two. These medians follow whichever modes still carry the heat, so more scattering can raise them.", "Branches are counted from the lowest at each wavevector.", "The phonons' mesh has 363 wavevectors, and a listed mode's share of the heat is that of all its equivalent wavevectors together. The modes nearest Γ also stand for the longer waves that the mesh misses, so their shares, and those of the lowest frequencies, depend on the mesh.", "Tunnelling between branches is in the conductivity, and is left out of the shares of the heat and of the medians. Tunnelling isn't calculated again for any figure in grains, with one isotope or without four-phonon scattering.", "The grains' walls are taken to scatter every phonon.", "Wavevectors q are in the reciprocal axes of the conventional cell.", "The remaining notes are on the crystal's structure and ground state.", "A real form can lie above another if it is made at high pressure or temperature. DFT can also misrank two forms, as r²SCAN puts rutile above anatase, and hcp Co above bcc.", "The gap in r²SCAN is typically 20 to 30% too narrow, by our tests."], "caution": "The crystal's structure or ground state is in some doubt; see the notes after the results.", "values": {"conductivity_W_per_m_K": 11, "conductivity_by_axis_W_per_m_K": {"a": 13, "b": 13, "c": 8.9}, "isotopically_pure_conductivity_W_per_m_K": 12, "conductivity_in_100_nm_grains_W_per_m_K": 9.0, "lattice_thermal_diffusivity_mm2_per_s": 3.6, "isochoric_heat_capacity_MJ_per_m3_K": 3.23, "heat_carriers": {"median_free_path_nm": 13, "median_speed_km_per_s": 5.0, "median_lifetime_ps": 3.0, "percent_of_heat_capacity_that_carries_half_the_heat": 1.8}, "frequency_below_which_heat_is_carried_cm-1": {"50%": 164, "90%": 381}, "percent_of_heat_by_frequency_cm-1": {"0 to 50": 5, "50 to 100": 20, "100 to 150": 20, "150 to 200": 14, "200 to 250": 10, "250 to 300": 7, "300 to 350": 9, "350 to 400": 6, "400 to 450": 3, "450 to 500": 1, "over 500": 4}, "percent_of_heat_by_branch": {"1": 11, "2": 15, "3": 7, "4": 10, "5": 8, "6": 3, "7 to 54": 46}, "modes_that_carry_the_most_heat": [{"branch": 5, "at": "q = (1/11, 0, 1/3)", "equivalent_wavevectors": 12, "frequency_cm-1": 121, "speed_km_per_s": 9.8, "lifetime_ps": 4.8, "percent_of_heat": 5.3}, {"branch": 2, "at": "q = (1/11, 0, 1/3)", "equivalent_wavevectors": 12, "frequency_cm-1": 76, "speed_km_per_s": 6.2, "lifetime_ps": 10, "percent_of_heat": 4.5}, {"branch": 2, "at": "q = (1/11, 0, 0)", "equivalent_wavevectors": 6, "frequency_cm-1": 65, "speed_km_per_s": 6.1, "lifetime_ps": 16, "percent_of_heat": 4.3}, {"branch": 1, "at": "q = (1/11, 0, 1/3)", "equivalent_wavevectors": 12, "frequency_cm-1": 70, "speed_km_per_s": 5.7, "lifetime_ps": 8.8, "percent_of_heat": 3.3}, {"branch": 4, "at": "q = (1/11, 0, 0)", "equivalent_wavevectors": 6, "frequency_cm-1": 111, "speed_km_per_s": 9.8, "lifetime_ps": 4.7, "percent_of_heat": 3.1}, {"branch": 1, "at": "q = (0, 0, 1/3)", "equivalent_wavevectors": 2, "frequency_cm-1": 31, "speed_km_per_s": 6.0, "lifetime_ps": 75, "percent_of_heat": 2.6}, {"branch": 2, "at": "q = (0, 0, 1/3)", "equivalent_wavevectors": 2, "frequency_cm-1": 31, "speed_km_per_s": 6.0, "lifetime_ps": 75, "percent_of_heat": 2.6}, {"branch": 8, "at": "q = (1/11, 0, 1/3)", "equivalent_wavevectors": 12, "frequency_cm-1": 150, "speed_km_per_s": 9.4, "lifetime_ps": 3.8, "percent_of_heat": 2.4}], "heat_capacity_weighted_anharmonic_linewidth_percent_of_frequency": 2.1, "cubic_forces_at_classical_thermal_displacements_percent_of_harmonic": 18, "four_phonon_percent_of_heat_carrying_phonons_scattering": 8, "tunnelling_percent_of_conductivity": 6}, "structure": {"cell": {"a": 3.289, "c": 21.682}, "sites": [["Al", "2a", 0, 0, 0], ["Al", "2a", 0, 0, 0.1883], ["Al", "2b", "1/3", "2/3", 0.0846], ["Al", "2b", "1/3", "2/3", 0.3028], ["Al", "2b", "1/3", "2/3", 0.8946], ["C", "2a", 0, 0, 0.0985], ["C", "2a", 0, 0, 0.3455], ["C", "2b", "1/3", "2/3", 0.9817], ["N", "2b", "1/3", "2/3", 0.218]], "relaxed_in": "r²SCAN", "starting_structure": "a measured one from the Crystallography Open Database"}, "ground_state": {"method": "r²SCAN", "program": "dft", "energy_above_hull_meV_per_atom": 55, "magnetic_order": "none"}, "notes_on_the_results": {"notes": ["The conductivity would be 9% higher without four-phonon scattering, and 2% lower in the relaxation-time approximation.", "Our own correction for the longest sound waves, which phono3py's mesh samples poorly, gives 9% of the conductivity.", "A separate calculation of its harmonic spectrum, by frozen waves, found no imaginary mode at its own wavevectors.", "The remaining notes are on the crystal's structure and ground state.", "Another structure of this formula, one from the Materials Project in space group P6_3/mmc, lies 9 meV per atom below the crystal."]}, "run_times": {"this_property": ["Drawing of randomly displaced supercells: 2 s on 4 vCPUs (AMD EPYC).", "r²SCAN single point, 82 runs: from 4 s (54 atoms, 9 k-points) to 15 s (90 atoms, 10 k-points) on 16 vCPUs (AMD EPYC), summing to 12 min.", "r²SCAN DFPT permittivity and Born charges with their ground state (18 atoms, 128 k-points, 128-point k-mesh for the density and further k-points of its own for the field's response): 14 s on 16 vCPUs (AMD EPYC).", "phono3py and FourPhonon, phonon Boltzmann transport with three-phonon scattering and randomly sampled four-phonon processes, after a fit of force constants to given forces (18 atoms, 363 three-phonon q-points): 2.8 min on 16 vCPUs (Intel Xeon).", "Together these used 4.0 vCPU-hours."]}}